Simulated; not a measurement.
{"property": "hyperfine couplings of a paramagnetic defect, as ESR and ENDOR would see them", "host": "polar orthorhombic HfO₂", "formula": "HfO2", "defect": "F on a site of O next to a vacancy of O", "symbol": "F_O–v_O", "charge": 0, "spin_S": "1/2", "lies_on": "site 1 of O's 2 kinds (3 Hf at a mean 2.10 Å in the crystal) and site 2 of O's 2 kinds (4 Hf at a mean 2.18 Å in the crystal)", "method": "Every coupling is calculated by DFT, and not measured, in the plane-wave PAW program VASP 6.6.1 (a patched build), with the tensors as in Szász, Hornos, Marsman and Gali (Phys. Rev. B 88, 075202). Each is under its method's name: the screened hybrid HSE06; DD-PBE0, an unscreened hybrid with a share of 1/ε∞ = 0.212 of exact exchange (with ε∞ from r²SCAN in our DFT code); the meta-GGA r²SCAN; or the GGA PBEsol. With less exact exchange a trapped carrier tends to spread further. The cell has 144 sites, on r²SCAN's lattice from our DFT code, with the Γ point alone, a cutoff of 400 eV and the PAW files F, Hf_sv and O. The starting structure and the spin came from an earlier search over sites, shapes and spins, in r²SCAN and HSE06 in our DFT code. HSE06 relaxed it at that spin, aiming at forces under 0.05 eV/Å. Each method was then made self-consistent at that one structure and spin, from HSE06's orbitals. The contact term includes VASP's perturbative term for the core's polarisation at F and O, which VASP finds with a GGA's potential in every method. It leaves out the frozen core's polarisation at Hf. No quadrupole coupling is given for Hf, as the field gradient there depends too much on the PAW file or on spin–orbit coupling. The calculation is scalar-relativistic, with no spin–orbit coupling, and so has no g shift and no orbital term. It has no vibrations either. Nuclear spins, moments and abundances are from EasySpin's table, after Stone (IAEA INDC(NDS)-0658 and 0650).", "lab_check": "Couplings of a host's own d metal, or of a guest like it, with spin in its d shell are hardly checked, and may be as poor as those of other transition metals. For transition-metal guests' own nuclei, the method missed its check against 28 measured couplings: HSE06's median error in a coupling's size was 39%, with 8 within 30%. DD-PBE0's was 39%, r²SCAN's 51% and PBEsol's 48%. Even the 16 d³ and d⁵ ions of V to Fe, which have little orbital moment, were all too small in size in HSE06, by 30 to 57%. The 5 d⁷ and d⁸ ions of Co, Ni and Cu, whose orbital term is left out, were all too large, by 15 to 216%. For nuclei other than transition-metal guests' own, the method passed its check against 73 measured couplings of 45 centres: HSE06's median error in a coupling's size was 7%, with 65 within 30%. DD-PBE0's was 7%, r²SCAN's 10% and PBEsol's 19%. HSE06's median error in 16 measured quadrupole couplings' sizes was 8%, and 58 of 71 centres had the point group of their source's model. Signs weren't checked, and many of the measured values were read from abstracts or from others' tables. Another 8 measured centres have no finished calculation.", "known_error": "In tests in HSE06 on a few centres, the largest coupling of the atom with the most spin changed by up to 7% in a cell twice as large (5 centres, in SiC, AlN, Si₃N₄ and HfO₂), by up to 3% with a higher cutoff and finer grids (9 centres), and by under 1% when relaxed further (10). In the first two of those tests, weaker couplings changed by up to 11% and 6%. All of those were at the Γ point. For five more centres in smaller cells of InGaZnO₄, In₂O₃ and ZnO, three of them at a mean-value point, the higher cutoff and finer grids changed none by over 4%. In narrower gaps the spin reaches further, and the errors are larger: for Se⁺ in Si, in PBEsol, 512 sites on a mesh changed the nearest Si's coupling by about 20%, and a weaker one by over a factor of two. Each PAW file was tested on a few small radicals or free ions, against all-electron X2C in PySCF in the same functional, with the coupling's operator by our own code. Each isotope below has VASP's error in a for the worst test with s-like spin, and for the worst with pure p or d spin, whose a comes from polarisation alone, where there was such a test. Those errors are percentages of the all-electron HSE06 value, and a positive one lies on the side away from zero. With p or d spin, much of r²SCAN's and PBEsol's difference from HSE06 in a is this error in the core's treatment, so b and the atoms' spins compare the functionals more fairly. The field gradients weren't tested in that way. Quadrupole couplings of B, Zn, Ga, Ge and In may be somewhat off. Searching 61 defects again, with three times the random moves, found a lower state at 7 of their 183 stable charges (4%).", "definitions": "Couplings are for H = S·A·I, with the state's whole spin S, and include the sign of the isotope's magnetic moment. The isotropic part a is the contact term. The axial part b is half of the dipolar principal value of largest size, so an axial tensor has a + 2b along its axis and a − b across it. At g = 2, 28.0 MHz splits a line by 1 mT. Vzz is the electric field gradient's principal value of largest size, and η is |Vxx − Vyy|/|Vzz|. In the methods other than HSE06, b and Vzz are from the principal values whose axes lie nearest to HSE06's. An atom's spin is the net spin, in electrons, of all the space that is nearer to it than to any other atom, so a vacancy's is shared among its neighbours. The parts by angular momentum are those within its PAW sphere, which misses much of a diffuse orbital and can take in some of a neighbour's. Places are in Å from the defect's middle. They and the axes are in the Cartesian frame of the primitive cell below. A small v is a vacancy.", "notes": ["Spin lies in the d shell of Hf. Except in high-spin d⁵ and octahedral d³, the missing orbital term can change its couplings by up to a factor of three, or even their sign.", "In the search for starts this host's cell held electrons even around isovalent Zr, so a weakly held electron may be partly the host's own."], "structure_in_HSE06": {"in_words": "One F lies on a 3-fold site of O, with 3 Hf at 2.13 to 2.33 Å and 5 O at 2.56 to 2.70 Å. A 4-fold site of O is empty, 3.30 Å from the F.", "atoms_as_element_x_y_z_spin": ["F -0.26 -1.25 -1.05 0.05", "Hf -1.06 2.13 -0.16 0.15", "Hf -0.79 -0.10 2.24 0.11", "Hf 1.48 -0.04 -0.09 0.24", "Hf -1.20 -2.94 -0.17 0.00", "Hf -0.82 -0.06 -2.84 0.00", "Hf 1.87 2.25 2.32 0.13", "O 0.43 1.25 3.50 0.01", "O 0.96 -1.10 1.61 0.02", "O 0.44 1.18 -1.46 0.04", "O 2.32 -1.79 -0.91 0.01", "O -2.84 -1.83 -0.93 0.00", "O 0.42 -3.79 -1.47 0.00", "O -2.38 0.88 1.06 0.03", "O 2.91 0.87 1.07 0.03", "O 0.94 -1.10 -3.46 0.00", "O -1.61 3.17 1.65 0.00", "O -2.15 0.81 -1.48 0.01", "O -1.66 -1.80 -3.47 0.00", "O 0.98 3.95 1.63 0.03"]}, "spin_on_all_atoms_by_element": {"HSE06": {"F": 0.05, "Hf": 0.69, "O": 0.26}, "DD-PBE0": {"F": 0.05, "Hf": 0.69, "O": 0.26}, "r²SCAN": {"F": 0.05, "Hf": 0.69, "O": 0.26}, "PBEsol": {"F": 0.05, "Hf": 0.68, "O": 0.27}}, "isotopes": {"¹⁹F": {"I": "1/2", "γ/2π_MHz/T": 40.078, "natural_abundance_percent": 100.0, "tests_on_radicals": {"with s-like spin": {"all_electron_a_in_HSE06_MHz": 999, "VASP's_error_percent": {"HSE06": -1, "r²SCAN": 7, "PBEsol": 0}}, "with pure p spin": {"all_electron_a_in_HSE06_MHz": 153, "VASP's_error_percent": {"HSE06": 32, "r²SCAN": 205, "PBEsol": 59}}, "VASP's_error_in_b_in_HSE06_percent": 1}}, "¹⁷⁷Hf": {"I": "7/2", "γ/2π_MHz/T": 1.728, "Q_barn": 3.37, "natural_abundance_percent": 18.6, "tests_on_radicals": {"with pure d spin": "none", "with s-like spin": {"all_electron_a_in_HSE06_MHz": 511, "VASP's_error_percent": {"HSE06": 10, "r²SCAN": 10, "PBEsol": 12}}, "VASP's_error_in_b_in_HSE06_percent": -7}}, "¹⁷O": {"I": "5/2", "γ/2π_MHz/T": -5.774, "Q_barn": -0.0256, "natural_abundance_percent": 0.038, "tests_on_radicals": {"with s-like spin": {"all_electron_a_in_HSE06_MHz": -275, "VASP's_error_percent": {"HSE06": 3, "r²SCAN": 15, "PBEsol": 6}}, "with pure p spin": {"all_electron_a_in_HSE06_MHz": -58.8, "VASP's_error_percent": {"HSE06": 5, "r²SCAN": 69, "PBEsol": 19}}, "VASP's_error_in_b_in_HSE06_percent": 2}}}, "about_the_shells": "No symmetry was imposed on the runs. The approximate point group has those of the crystal's operations that keep the nearby atoms within 0.07 Å (0.2 Å in a flexible network, if its bonds match), and the main spins and their couplings within 15%, in HSE06 or on a mesh if one was run. Spins and tensors are averaged over it, since the supercell and its k-point often have less symmetry than the defect. Where they split like nuclei by more than that, the group found is too low. A shell is the nuclei of one element that lie about as far from the defect's middle and whose principal values match within about 5% of the largest, by symmetry or by chance. Its values are their mean, and its place, neighbours and axis are those of one of them. Only the defect's own atoms, those with the most spin and the most strongly coupled are given, and none that lies nearly as close to the defect's image in the next cell. The values are for one frozen structure, whose spin can be gathered on fewer atoms than ESR finds. A real centre that hops or tunnels between like distortions shows their average, and one on another of the host's sites may differ.", "approximate_point_group": "C1", "shells": [{"nucleus": "¹⁹F", "count": 1, "role": "the defect's own", "place_Å": "-0.26 -1.25 -1.05", "from_the_nearest_atom_with_the_most_spin_Å": 2.33, "neighbours": "3 Hf at 2.13 to 2.33 Å", "spin_on_each_atom": {"HSE06": 0.054, "DD-PBE0": 0.054, "r²SCAN": 0.052, "PBEsol": 0.05}, "spin_in_its_sphere_in_HSE06": {"s": 0.001, "p": 0.008}, "isotropic_a_MHz": {"HSE06": 157, "DD-PBE0": 157, "r²SCAN": 164, "PBEsol": 150}, "core's_part_of_a_in_HSE06_MHz": -10.6, "axial_b_MHz": {"HSE06": 21.1, "DD-PBE0": 21.1, "r²SCAN": 23.4, "PBEsol": 19.4}, "principal_values_in_HSE06_MHz": [199, 136, 136], "axis_of_b_in_HSE06": "-0.34 0.62 0.71"}, {"nucleus": "¹⁷⁷Hf", "count": 1, "place_Å": "1.87 2.25 2.32", "from_the_nearest_atom_with_the_most_spin_Å": 3.35, "neighbours": "6 O at 2.03 to 2.23 Å", "spin_on_each_atom": {"HSE06": 0.133, "DD-PBE0": 0.129, "r²SCAN": 0.136, "PBEsol": 0.102}, "spin_in_its_sphere_in_HSE06": {"s": 0.002, "p": 0.004, "d": 0.074}, "isotropic_a_MHz": {"HSE06": 68.2, "DD-PBE0": 66.0, "r²SCAN": 73.0, "PBEsol": 49.8}, "axial_b_MHz": {"HSE06": 5.96, "DD-PBE0": 5.93, "r²SCAN": 5.78, "PBEsol": 5.0}, "principal_values_in_HSE06_MHz": [80.1, 64.5, 60.0], "axis_of_b_in_HSE06": "0.59 0.28 0.76"}, {"nucleus": "¹⁷⁷Hf", "count": 1, "place_Å": "-1.06 2.13 -0.16", "from_the_nearest_atom_with_the_most_spin_Å": 3.33, "neighbours": "6 O at 2.09 to 2.23 Å", "spin_on_each_atom": {"HSE06": 0.154, "DD-PBE0": 0.155, "r²SCAN": 0.152, "PBEsol": 0.159}, "spin_in_its_sphere_in_HSE06": {"p": 0.002, "d": 0.1}, "isotropic_a_MHz": {"HSE06": -19.9, "DD-PBE0": -18.1, "r²SCAN": -21.9}, "axial_b_MHz": {"HSE06": 4.75, "DD-PBE0": 4.82, "r²SCAN": 4.22, "PBEsol": 4.85}, "principal_values_in_HSE06_MHz": [-28.1, -21.2, -10.4], "axis_of_b_in_HSE06": "0.22 0.98 0.03"}, {"nucleus": "¹⁷⁷Hf", "count": 1, "role": "the one with the most spin in HSE06", "place_Å": "1.48 -0.04 -0.09", "neighbours": "5 O at 2.05 to 2.33 Å and 1 F at 2.33 Å", "spin_on_each_atom": {"HSE06": 0.241, "DD-PBE0": 0.237, "r²SCAN": 0.235, "PBEsol": 0.218}, "spin_in_its_sphere_in_HSE06": {"s": 0.001, "p": 0.003, "d": 0.179}, "isotropic_a_MHz": {"HSE06": -7.81, "DD-PBE0": -6.54, "r²SCAN": -8.14}, "axial_b_MHz": {"HSE06": -4.76, "DD-PBE0": -4.84, "r²SCAN": -4.03, "PBEsol": -4.71}, "principal_values_in_HSE06_MHz": [-17.3, -7.39, 1.29]}, {"nucleus": "¹⁷⁷Hf", "count": 1, "place_Å": "-0.79 -0.10 2.24", "from_the_nearest_atom_with_the_most_spin_Å": 3.25, "neighbours": "6 O at 2.06 to 2.22 Å", "spin_on_each_atom": {"HSE06": 0.113, "DD-PBE0": 0.116, "r²SCAN": 0.109, "PBEsol": 0.128}, "spin_in_its_sphere_in_HSE06": {"p": 0.002, "d": 0.076}, "isotropic_a_MHz": {"HSE06": -5.16, "DD-PBE0": -3.56, "r²SCAN": -11.1}, "axial_b_MHz": {"HSE06": 5.57, "DD-PBE0": 5.71, "r²SCAN": 5.26, "PBEsol": 5.8}, "principal_values_in_HSE06_MHz": [-14.0, -7.46, 5.98], "axis_of_b_in_HSE06": "-0.18 0.08 0.98"}, {"nucleus": "¹⁷⁷Hf", "count": 1, "place_Å": "1.85 2.22 -2.72", "from_the_nearest_atom_with_the_most_spin_Å": 3.49, "neighbours": "7 O at 2.04 to 2.27 Å", "spin_on_each_atom": {"HSE06": 0.006, "DD-PBE0": 0.007, "r²SCAN": 0.007, "PBEsol": 0.009}, "spin_in_its_sphere_in_HSE06": {"d": 0.006}, "isotropic_a_MHz": {"HSE06": 9.4, "DD-PBE0": 9.57, "r²SCAN": 8.82, "PBEsol": 10.0}, "axial_b_MHz": {"HSE06": 0.4, "DD-PBE0": 0.41, "r²SCAN": 0.39, "PBEsol": 0.46}, "principal_values_in_HSE06_MHz": [10.2, 9.36, 8.64]}, {"nucleus": "¹⁷⁷Hf", "count": 1, "place_Å": "-3.41 2.23 2.32", "from_the_nearest_atom_with_the_most_spin_Å": 5.9, "neighbours": "7 O at 2.03 to 2.26 Å", "spin_on_each_atom": {"HSE06": 0.003, "DD-PBE0": 0.004, "r²SCAN": 0.004, "PBEsol": 0.004}, "spin_in_its_sphere_in_HSE06": {"d": 0.003}, "isotropic_a_MHz": {"HSE06": 9.14, "DD-PBE0": 9.33, "r²SCAN": 9.42, "PBEsol": 10.3}, "axial_b_MHz": {"HSE06": 0.41, "DD-PBE0": 0.43, "r²SCAN": 0.39, "PBEsol": 0.47}, "principal_values_in_HSE06_MHz": [9.97, 8.82, 8.63], "axis_of_b_in_HSE06": "-0.43 0.87 0.23"}, {"nucleus": "¹⁷O", "count": 1, "place_Å": "0.98 3.95 1.63", "from_the_nearest_atom_with_the_most_spin_Å": 4.37, "neighbours": "3 Hf at 2.03 to 2.12 Å", "spin_on_each_atom": {"HSE06": 0.028, "DD-PBE0": 0.028, "r²SCAN": 0.029, "PBEsol": 0.024}, "spin_in_its_sphere_in_HSE06": {"s": 0.001, "p": 0.007}, "isotropic_a_MHz": {"HSE06": -6.04, "DD-PBE0": -5.97, "r²SCAN": -7.49, "PBEsol": -4.68}, "core's_part_of_a_in_HSE06_MHz": 1.21, "axial_b_MHz": {"HSE06": -1.88, "DD-PBE0": -1.87, "r²SCAN": -2.03, "PBEsol": -1.55}, "principal_values_in_HSE06_MHz": [-9.79, -4.29, -4.03], "axis_of_b_in_HSE06": "0.37 0.59 0.72", "quadrupole_coupling_eQVzz/h_MHz": {"HSE06": 1.49, "DD-PBE0": 1.45, "r²SCAN": 1.35, "PBEsol": 1.22}, "η_in_HSE06": 0.77}], "agreement_between_methods": {"about": "Each is against HSE06. The overlap is 1 − Σ|s − s′|/Σ(|s| + |s′|) over all atoms, and is 1 where their spins are the same. The counts and the mean are over the shells above that have a principal value of 5 MHz or more in HSE06, and the mean is of the changes' sizes, in the principal value whose axis lies nearest to that of HSE06's largest. DD-PBE0 has nearly HSE06's share of exact exchange in this host, so their agreement is little test.", "DD-PBE0": {"overlap_of_the_atoms'_spins": 0.99, "shells_with_the_same_sign_of_a": "8 of 8", "same_strongest_shell": true, "mean_change_in_the_largest_principal_value_percent": 4}, "r²SCAN": {"overlap_of_the_atoms'_spins": 0.98, "shells_with_the_same_sign_of_a": "8 of 8", "same_strongest_shell": true, "mean_change_in_the_largest_principal_value_percent": 11}, "PBEsol": {"overlap_of_the_atoms'_spins": 0.93, "shells_with_the_same_sign_of_a": "6 of 8", "same_strongest_shell": true, "mean_change_in_the_largest_principal_value_percent": 29}}, "host_crystal": {"space_group": "Pca2_1", "primitive_cell_Å": ["0.0000 5.0301 0.0000", "0.0000 0.0000 5.0588", "5.2461 0.0000 0.0000"], "supercell_matrix": [[-2, 1, -1], [1, -2, -1], [-1, -2, 1]], "nearest_image_Å": 12.4}, "run_times": ["a rough start in PBEsol or PBEsol+U, an HSE06 relaxation, and the couplings in HSE06 and then in the three other methods, in VASP (143 atoms): 6,540 s on 16 vCPUs (AMD EPYC)."]}